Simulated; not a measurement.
{"property": "segregation of a dopant, solute or vacancy to a planar fault", "host": "Cu", "host_structure": "fcc", "fault": "coherent twin boundary on (1 1 1)", "guest": "Ru on a site of Cu", "series": ["Guests on sites of Cu at the coherent twin boundary on (1 1 1) in fcc Cu"], "definition": "A segregation energy is that of the cell with the guest at a site, less that with it at the reference, 8.3 Å from the fault's middle. A negative one means that the fault binds the guest.", "method": "r²SCAN, with plane waves and PAW, in a fixed periodic cell of 192 sites, in which the faults lie 17 Å apart and the guest 8.8 Å from its images. The learned potential PET-MAD, which knows no charge, relaxed 15 starts, with the guest or its neighbours pushed off each site. r²SCAN relaxed every atom, from each ideal site, keeping each start's symmetry. The plane waves faded out smoothly about a cutoff of 450 eV, with Gaussian smearing of 0.2 eV, and energies are taken to zero width. It was relaxed on 4×4×1 k-points, and its energy is on 7×7×2. The DFT code's search for lower electronic states ran on each final structure, on the coarser mesh, and included magnetic ones. PBEsol and RPBE repeated the main sites as single points on r²SCAN's structures, at 360 and 360 eV. The structures were scaled by 0.997 for PBEsol and 1.027 for RPBE, which brings the pure host to that functional's own volume. There is no spin–orbit coupling, and no vibration or temperature. Neighbours are listed out to 3.08 Å, or to 1.22 times the nearest one's distance if that is more.", "known_errors": "No segregation energy has been checked directly. The changes that they imply in an intrinsic fault's energy missed their check against four measured alloys of Cu and Ag, with 5 to 10% of solute: all fell, as measured, but the median error was 75% (8 mJ/m²), and the three of Cu fell too far. Wider or longer cells, or denser k-meshes, moved the energies of ten substitutional solutes in nonmagnetic elemental metals by 0.005 eV (5%) on average, and at most by 0.02. Larger cells weren't tried in compounds. A search with three times the starts and no symmetry changed one of 13 cases drawn at random, none of them an interstitial, by over 0.01 eV. That was Ni in TiN, by 0.06, which can leave its site in several directions. A metal's expansion is an estimate, corrected by the finer mesh's stress and a guessed stiffness, and can differ by 0.05 Å from its relaxed structure's.", "segregation_energy_on_the_site_nearest_the_fault's_middle_eV": {"r2SCAN": 0.028, "PBEsol": 0.028, "RPBE": 0.03}, "agreement": "The methods agree on the sign. They span 0.002, or 7% of their mean size.", "lowest_site_near_the_fault": {"height_ang": -4.13, "segregation_energy_eV": {"r2SCAN": -0.012, "PBEsol": -0.012, "RPBE": -0.007}}, "sites": [{"height_ang": 0.0, "segregation_energy_eV": {"r2SCAN": 0.028, "PBEsol": 0.028, "RPBE": 0.03}, "r2SCAN": {"without_the_guest": {"stacking": "hexagonal", "neighbours_ang": "12 Cu at 2.530", "bader_charge_e": 0.0}, "neighbours_ang": "6 Cu at 2.554, 6 Cu at 2.565", "move_off_the_site_ang": 0.0, "bader_charge_e": -0.24, "segregation_on_the_coarser_mesh_eV": 0.029}}, {"height_ang": -2.07, "segregation_energy_eV": {"r2SCAN": 0.017, "PBEsol": 0.017, "RPBE": 0.017}, "r2SCAN": {"without_the_guest": {"stacking": "cubic", "neighbours_ang": "9 Cu at 2.528, 3 Cu at 2.532", "bader_charge_e": 0.0}, "neighbours_ang": "9 Cu at 2.554, 3 Cu at 2.563", "move_off_the_site_ang": 0.01, "bader_charge_e": -0.24, "segregation_on_the_coarser_mesh_eV": 0.016}}, {"height_ang": -4.13, "segregation_energy_eV": {"r2SCAN": -0.012, "PBEsol": -0.012, "RPBE": -0.007}, "r2SCAN": {"without_the_guest": {"stacking": "cubic", "neighbours_ang": "12 Cu at 2.528", "bader_charge_e": 0.0}, "neighbours_ang": "9 Cu at 2.555, 3 Cu at 2.559", "move_off_the_site_ang": 0.0, "bader_charge_e": -0.24, "segregation_on_the_coarser_mesh_eV": -0.004}}, {"height_ang": -6.2, "segregation_energy_eV": {"r2SCAN": -0.005}, "r2SCAN": {"without_the_guest": {"stacking": "cubic", "neighbours_ang": "12 Cu at 2.528", "bader_charge_e": 0.0}, "neighbours_ang": "12 Cu at 2.556", "move_off_the_site_ang": 0.0, "bader_charge_e": -0.24, "segregation_on_the_coarser_mesh_eV": 0.005}}, {"height_ang": -8.26, "role": "the reference", "stands_at_eV": 0.0, "r2SCAN": {"without_the_guest": {"stacking": "cubic", "neighbours_ang": "12 Cu at 2.528", "bader_charge_e": 0.0}, "neighbours_ang": "12 Cu at 2.556", "move_off_the_site_ang": 0.0, "bader_charge_e": -0.24}}], "change_in_the_fault's_energy_for_each_percent_of_those_sites_mJ_per_m2": {"about": "It's an estimate for dilute guests spread at random, with no segregation. One part sums the energies on the 5 atomic planes of Cu nearest the fault, and is uncertain by about 0.7, from the reference alone. The other is from the fault's own stress, as each per cent changes the lattice by +0.088%, taken as alike along all axes.", "r2SCAN": 1.3, "its_parts": {"from_the_sites": 1.1, "from_the_lattice": 0.2}}, "relaxation_volume_at_the_reference_from_the_cell's_pressure_r2SCAN_ang3": 3.0, "clean_fault_r2SCAN": {"energy_mJ_per_m2": 24.3, "expansion_along_the_normal_ang": 0.01, "volume_for_each_site_ang3": 11.43}, "perfect_crystal_r2SCAN": {"space_group": "Fm-3m (225)", "unstrained_cell_to_which_the_indices_refer": {"a_ang": 3.576, "b_ang": 3.576, "c_ang": 3.576, "alpha": 90.0, "beta": 90.0, "gamma": 90.0}, "bulk_modulus_at_fixed_shape_and_sites_GPa": 162}, "structures_r2SCAN": {"about": "The atoms are those nearest the guest, in Å from it, with z along the fault's normal.", "cell_ang": [[7.585, -4.379, 0.0], [0.0, 8.759, 0.0], [0.0, 0.0, 33.043]], "at_a_height_of_0.0_ang": ["Ru 0.000 0.000 0.000", "Cu 1.290 2.205 0.000", "Cu 2.554 0.015 0.000", "Cu -1.265 -2.219 0.000", "Cu 1.265 -2.219 0.000", "Cu -2.554 0.015 0.000", "Cu -1.290 2.205 0.000", "Cu -1.276 0.737 -2.099", "Cu -1.276 0.737 2.099", "Cu 0.000 -1.474 -2.099", "Cu 0.000 -1.474 2.099", "Cu 1.276 0.737 -2.099", "Cu 1.276 0.737 2.099", "Cu -2.521 -1.455 -2.068", "Cu -2.521 -1.455 2.068", "Cu 2.521 -1.455 -2.068", "Cu 2.521 -1.455 2.068", "Cu 0.000 2.911 -2.068", "Cu 0.000 2.911 2.068", "Cu -3.776 -2.180 0.000", "Cu 0.000 4.360 0.000", "Cu 3.776 -2.180 0.000", "Cu -2.538 2.923 -2.075", "Cu -2.538 2.923 2.075", "Cu 1.262 -3.659 -2.075", "Cu 1.262 -3.659 2.075", "Cu -1.264 -0.730 -4.149", "Cu -1.264 -0.730 4.149", "Cu 0.000 1.460 -4.149", "Cu 0.000 1.460 4.149"], "at_the_reference": ["Ru 0.000 0.000 0.000", "Cu 1.277 2.212 0.000", "Cu 2.554 0.000 0.000", "Cu -1.277 -2.212 0.000", "Cu 1.277 -2.212 0.000", "Cu -2.554 0.000 0.000", "Cu -1.277 2.212 0.000", "Cu 1.278 0.738 -2.090", "Cu -1.278 -0.738 2.090", "Cu 1.278 -0.738 2.090", "Cu 0.000 -1.475 -2.090", "Cu 0.000 1.475 2.090", "Cu -1.278 0.738 -2.090", "Cu 2.526 1.458 2.068", "Cu -2.526 -1.458 -2.068", "Cu 0.000 -2.917 2.068", "Cu 2.526 -1.458 -2.068", "Cu -2.526 1.458 2.068", "Cu 0.000 2.917 -2.068", "Cu 3.793 2.190 0.000", "Cu 0.000 4.379 0.000", "Cu 3.793 -2.190 0.000", "Cu 2.535 -2.923 2.070", "Cu 1.264 -3.657 -2.070", "Cu -1.264 3.657 2.070", "Cu -2.535 2.923 -2.070", "Cu 1.264 0.730 4.142", "Cu -1.264 -0.730 -4.142", "Cu 0.000 -1.459 4.142", "Cu 1.264 -0.730 -4.142"]}, "run_times": ["r²SCAN relaxation of the perfect crystal, in the DFT code (1 atoms): 12 s on 8 vCPUs (AMD EPYC).", "r²SCAN relaxation of a fault, with single points of it and of the perfect crystal, in the DFT code, in which at least one calculation stopped for want of memory (16 atoms): 551 s on 16 vCPUs (AMD EPYC).", "a search of a guest's sites and forms on the learned potential PET-MAD (192 atoms): 66 s on 16 vCPUs (AMD EPYC).", "r²SCAN runs of the wide cell without a guest, in the DFT code, 2 runs (192 atoms): 59 to 359 s each on 16 vCPUs (AMD EPYC).", "r²SCAN relaxation and single point of a guest at one site, in the DFT code, 5 runs (192 atoms): 1,736 to 2,277 s each on 16 vCPUs (AMD EPYC).", "PBEsol search for the perfect crystal's volume, in the DFT code (1 atoms): 4 s on 8 vCPUs (AMD EPYC).", "PBEsol single points on r²SCAN's structures, in the DFT code, 4 runs (192 atoms): 520 to 1,299 s each on 16 vCPUs (AMD EPYC).", "RPBE search for the perfect crystal's volume, in the DFT code (1 atoms): 6 s on 8 vCPUs (AMD EPYC).", "RPBE single points on r²SCAN's structures, in the DFT code, 4 runs (192 atoms): 398 to 989 s each on 16 vCPUs (AMD EPYC)."]}